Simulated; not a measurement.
{"formula": "Zr3Au", "space_group": "Pm-3n", "property": "relaxed structure and formation energy", "method": {"name": "r²SCAN", "program": "our DFT code", "known_error": "On alloys and other crystals with few anions or none in our tests, it missed measured formation enthalpies by 0.05 eV per atom and volumes by 1.5% on average."}, "notes": ["A learned potential took the relaxation's first steps, and DFT finished it. No distortion of lower symmetry was looked for, except any that an order of spins or orbitals brings, so the crystal may be unstable against one.", "The values with spin–orbit coupling rest on a further run, with no atom moved. All the others leave it out. In our tests on six compounds, our DFT code and VASP differed by 0.01 eV per atom on average in the coupling's effect on the formation energy.", "The hull is built from a list of measured and predicted phases of these elements, in the same method. Most of those were relaxed by a learned potential and then loosely by DFT, which in a few left the potential's cell as it was.", "In our tests the cohesive energies of 22 transition metals missed by 0.4 eV per atom on average, and a compound carries its elements' errors in proportion.", "The states at the Fermi level are averaged over about 0.1 eV.", "The formation energy is relative to ω-Zr (lower in r²SCAN than its usual form) and fcc Au."], "structure": {"cell": {"a": 5.508}, "sites": [["Zr", "6c", 0.25, 0, 0.5], ["Au", "2a", 0, 0, 0]], "relaxed_in": "r²SCAN", "before_relaxation": {"source": "a measured one from the Crystallography Open Database", "space_group": "Pm-3n", "cell": {"a": 5.486}, "sites": [["Zr", "6c", 0.25, 0, 0.5], ["Au", "2a", 0, 0, 0]]}}, "values": {"formation_energy_eV_per_atom": -0.375, "energy_above_hull_meV_per_atom": 0, "cohesive_energy_eV_per_atom": 5.5, "band_gap_eV": 0.0, "states_at_fermi_level_per_eV_per_atom": 0.92, "unenhanced_sommerfeld_coefficient_mJ_per_K2_per_mol_of_atoms": 2.17, "density_g_per_cm3": 9.35, "volume_Å3_per_atom": 20.89, "magnetic_order": "none", "formation_energy_with_spin_orbit_eV_per_atom": -0.406, "band_gap_with_spin_orbit_eV": 0.0, "states_at_fermi_level_with_spin_orbit_per_eV_per_atom": 0.91, "dimensions_of_bonding": 3, "is_polar": false, "nearest_neighbours_Å": {"Zr–Zr": 2.75, "Zr–Au": 3.08}, "neighbours": {"Zr": "10 Zr (2 at 2.75 and 8 at 3.37 Å) and 4 Au at 3.08 Å", "Au": "12 Zr at 3.08 Å [icosahedron]"}, "lowest_mixture_of_other_formulas": [{"formula": "Zr2Au", "space_group": "I4/mmm", "share_of_atoms": 0.75, "formation_energy_eV_per_atom": -0.452, "structure_is_from": "the Materials Project"}, {"formula": "Zr", "share_of_atoms": 0.25}], "energy_above_that_mixture_meV_per_atom": -37}, "measured": ["Measured at an unlisted temperature: a = 5.486 Å (Zeitschrift für Metallkunde 53, 433, 1962; COD 1510331). The relaxed volume is 1.2% larger.", "The measured superconducting critical temperature is 0.92 K (quoted by Alekseevskiĭ, Soviet Physics Uspekhi, 1968).", "Measured: volume 20.64 Å³/atom (diffraction)."], "notes_on_the_results": {"notes": ["Learned potentials relaxed some other structures of this formula and put them higher, and DFT didn't calculate them. The nearest is in space group Pm-3m, and is estimated to lie about 110 meV per atom higher.", "The relaxed crystal is itself among the listed phases, one from the Materials Project, and the Materials Project or the COD lists a sample in its space group.", "No lower state came from starting with parallel or opposed spins."]}, "run_times": {"relaxation_and_ground_state": ["Our DFT code, r²SCAN single point, 14 runs: from 3 s (8 atoms, 256 k-points, light settings) to 4.2 min (16 atoms, 128 k-points, spin-polarised, light settings) on 4 vCPUs, summing to 16 min.", "Our DFT code, r²SCAN single point, 2 runs (16 atoms, 128 k-points, spin-polarised, light settings): 17 to 30 s each on 16 vCPUs (AMD EPYC).", "Our DFT code, r²SCAN relaxation (8 atoms, 256 k-points, 4 steps): 10 s on 4 vCPUs (AMD EPYC).", "Our DFT code, r²SCAN single point with band energies (8 atoms, 256 k-points, bands at 68 k-points): 7 s on 4 vCPUs (AMD EPYC).", "Our DFT code, r²SCAN single point with density of states (8 atoms, 108 k-points, 864-point k-mesh for the density of states): 4 s on 4 vCPUs (AMD EPYC 9R45).", "Our DFT code, r²SCAN+SOC single point with density of states (8 atoms, 108 k-points, 864-point k-mesh for the density of states): 67 s on 4 vCPUs (AMD EPYC 9R45).", "Together these used 81 vCPU-minutes."]}}